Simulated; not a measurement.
{"series": "Permittivity and gap: perovskite SrTiO₃ with n times 2 La for Sr and 1 Sr vacancy, in the lowest arrangement found, stress-free", "what_changes": "the share", "about": "These values are gathered from the members' own records, and the series may have further members that aren't given here. A pair of members is compared in the methods that have both. The methods disagree on it if two put it in opposite orders, each by more than any stated margin, and it's otherwise too close to tell if one is within that margin. Signs are counted likewise. A percentage is null where the mean size is within the margin. Agreement between methods doesn't show that they're right.", "quantities": [{"quantity": "1000 over the mean static permittivity", "methods_and_checks": [{"for": ["n = 0"], "about": "DFT in VASP at 0 K, in small ordered cells, from structures that the learned potential PET-MAD proposed. Each functional has its own relaxations. A ferroelectric cell's permittivity is that of one frozen domain. So a dopant or strain that makes it more polar can lower it here, and yet raise it at room temperature, by bringing the Curie point nearer. No such permittivity has a check against measurements. Of the checks against measurements that bear on such cells, r²SCAN+rVV10 passed 2 and missed 2, as the members' records say. Undoped SrTiO₃ is slightly ferroelectric here in r²SCAN+rVV10 and PBEsol, but not in the LDA, so a change that undoes this can raise its permittivity. The real crystal isn't polar even when cold, because of its ions' quantum motion, which is left out here."}, {"for": ["n = 1 in 8 formula units, Sr₅La₂Ti₈O₂₄", "n = 1 in 4 formula units, SrLa₂Ti₄O₁₂"], "about": "DFT in VASP at 0 K, in small ordered cells, from structures that the learned potential PET-MAD proposed. Each functional has its own relaxations. A ferroelectric cell's permittivity is that of one frozen domain. So a dopant or strain that makes it more polar can lower it here, and yet raise it at room temperature, by bringing the Curie point nearer. No such permittivity has a check against measurements. Of the checks against measurements that bear on such cells, r²SCAN+rVV10 passed 2 and missed 3, as the members' records say. It missed the check of changes with doping and alloying. A doped cell is one arrangement in one shape of cell, either of which can decide the sign of a change. Undoped SrTiO₃ is slightly ferroelectric here in r²SCAN+rVV10 and PBEsol, but not in the LDA, so a change that undoes this can raise its permittivity. The real crystal isn't polar even when cold, because of its ions' quantum motion, which is left out here."}], "members": [{"member": "n = 0", "note": "By formal charges, its ions' shifts give a polarisation in µC/cm² of 8.6 in r²SCAN+rVV10, 13.5 in PBEsol and 0 in the LDA. Its own record lists a doubt.", "r²SCAN+rVV10": 1.5, "PBEsol": 3.1, "LDA": 1.5}, {"member": "n = 1 in 8 formula units, Sr₅La₂Ti₈O₂₄", "note": "As the cell repeats, its added La atoms form endless rows of sites under 4 Å apart. Its own record lists a doubt.", "r²SCAN+rVV10": 2.1, "PBEsol": 1.2, "LDA": 4.6}, {"member": "n = 1 in 4 formula units, SrLa₂Ti₄O₁₂", "note": "By formal charges, its ions' shifts give a polarisation in µC/cm² of 7.3 in r²SCAN+rVV10, 8.9 in PBEsol and 7 in the LDA. Its own record lists a doubt.", "r²SCAN+rVV10": 4.8, "PBEsol": 4.9, "LDA": 7.2}], "agreement": {"margin": 0.3, "all methods": {"on_each_member's_sign": {"agree": 3, "disagree": 0}, "on_each_pair's_order": {"agree": 2, "disagree": 1}}, "PBEsol against r²SCAN+rVV10": {"on_each_member's_sign": {"agree": 3, "disagree": 0}, "on_each_pair's_order": {"agree": 2, "disagree": 1}, "mean_difference": 0.267, "mean_absolute_difference_as_percent_of_the_mean_size": 31.0, "mean_absolute_difference_in_changes_between_members_as_percent_of_their_mean_size": 75.8}, "LDA against r²SCAN+rVV10": {"on_each_member's_sign": {"agree": 3, "disagree": 0}, "on_each_pair's_order": {"agree": 3, "disagree": 0}, "mean_difference": 1.63, "mean_absolute_difference_as_percent_of_the_mean_size": 58.3, "mean_absolute_difference_in_changes_between_members_as_percent_of_their_mean_size": 75.8}}}, {"quantity": "the permittivity between fields of ±1 MV/cm along the most polarisable axis", "methods_and_checks": [{"for": ["n = 0"], "about": "DFT in VASP at 0 K, in small ordered cells, from structures that the learned potential PET-MAD proposed. Each functional has its own relaxations. Of the checks against measurements that bear on such cells, r²SCAN+rVV10 passed none and missed 1, as the members' records say."}, {"for": ["n = 1 in 8 formula units, Sr₅La₂Ti₈O₂₄", "n = 1 in 4 formula units, SrLa₂Ti₄O₁₂"], "about": "DFT in VASP at 0 K, in small ordered cells, from structures that the learned potential PET-MAD proposed. Each functional has its own relaxations. Of the checks against measurements that bear on such cells, r²SCAN+rVV10 passed none and missed 1, as the members' records say. A doped cell is one arrangement in one shape of cell, either of which can decide the sign of a change."}], "members": [{"member": "n = 0", "note": "The field switches it in r²SCAN+rVV10 and PBEsol. Its own record lists a doubt.", "r²SCAN+rVV10": 239.0, "PBEsol": 267.0, "LDA": 195.0}, {"member": "n = 1 in 8 formula units, Sr₅La₂Ti₈O₂₄", "note": "As the cell repeats, its added La atoms form endless rows of sites under 4 Å apart. Its own record lists a doubt.", "r²SCAN+rVV10": 201.0, "PBEsol": 224.0, "LDA": 169.0}, {"member": "n = 1 in 4 formula units, SrLa₂Ti₄O₁₂", "note": "Its own record lists a doubt.", "r²SCAN+rVV10": 183.0, "PBEsol": 192.0, "LDA": 154.0}], "agreement": {"margin": 5.8, "all methods": {"on_each_member's_sign": {"agree": 3, "disagree": 0}, "on_each_pair's_order": {"agree": 3, "disagree": 0}}, "PBEsol against r²SCAN+rVV10": {"on_each_member's_sign": {"agree": 3, "disagree": 0}, "on_each_pair's_order": {"agree": 3, "disagree": 0}, "mean_difference": 20.0, "mean_absolute_difference_as_percent_of_the_mean_size": 9.6, "mean_absolute_difference_in_changes_between_members_as_percent_of_their_mean_size": 33.9}, "LDA against r²SCAN+rVV10": {"on_each_member's_sign": {"agree": 3, "disagree": 0}, "on_each_pair's_order": {"agree": 3, "disagree": 0}, "mean_difference": -35.0, "mean_absolute_difference_as_percent_of_the_mean_size": 16.9, "mean_absolute_difference_in_changes_between_members_as_percent_of_their_mean_size": 26.8}}}, {"quantity": "the gap, in eV", "methods_and_checks": [{"for": ["n = 0"], "about": "DFT in VASP at 0 K, in small ordered cells, from structures that the learned potential PET-MAD proposed. Each functional has its own relaxations, but for the hybrids and any G₀W₀, which are on the r²SCAN+rVV10 structures. Of the checks against measurements that bear on such cells, HSE06 passed 1 and missed none, as the members' records say."}, {"for": ["n = 1 in 8 formula units, Sr₅La₂Ti₈O₂₄", "n = 1 in 4 formula units, SrLa₂Ti₄O₁₂"], "about": "DFT in VASP at 0 K, in small ordered cells, from structures that the learned potential PET-MAD proposed. Each functional has its own relaxations, but for the hybrids and any G₀W₀, which are on the r²SCAN+rVV10 structures. Of the checks against measurements that bear on such cells, HSE06 passed 1 and missed none, as the members' records say. A doped cell is one arrangement in one shape of cell, either of which can decide the sign of a change."}], "members": [{"member": "n = 0", "note": "Its own record lists a doubt.", "r²SCAN+rVV10": 2.38, "PBEsol": 2.12, "LDA": 1.98, "HSE06": 3.49, "dielectric-dependent hybrid": 3.42}, {"member": "n = 1 in 8 formula units, Sr₅La₂Ti₈O₂₄", "note": "As the cell repeats, its added La atoms form endless rows of sites under 4 Å apart. Its own record lists a doubt.", "r²SCAN+rVV10": 2.53, "PBEsol": 2.14, "LDA": 2.15, "HSE06": 3.65, "dielectric-dependent hybrid": 3.55}, {"member": "n = 1 in 4 formula units, SrLa₂Ti₄O₁₂", "note": "Its own record lists a doubt.", "r²SCAN+rVV10": 2.6, "PBEsol": 2.25, "LDA": 2.21, "HSE06": 3.73, "dielectric-dependent hybrid": 3.62}], "agreement": {"margin": 0.02, "all methods": {"on_each_member's_sign": {"agree": 3, "disagree": 0}, "on_each_pair's_order": {"agree": 2, "disagree": 0, "too_close_to_tell": 1}}, "PBEsol against r²SCAN+rVV10": {"on_each_member's_sign": {"agree": 3, "disagree": 0}, "on_each_pair's_order": {"agree": 2, "disagree": 0, "too_close_to_tell": 1}, "mean_difference": -0.333, "mean_absolute_difference_as_percent_of_the_mean_size": 13.3, "mean_absolute_difference_in_changes_between_members_as_percent_of_their_mean_size": 59.1}, "LDA against r²SCAN+rVV10": {"on_each_member's_sign": {"agree": 3, "disagree": 0}, "on_each_pair's_order": {"agree": 3, "disagree": 0}, "mean_difference": -0.39, "mean_absolute_difference_as_percent_of_the_mean_size": 15.6, "mean_absolute_difference_in_changes_between_members_as_percent_of_their_mean_size": 9.1}, "HSE06 against r²SCAN+rVV10": {"on_each_member's_sign": {"agree": 3, "disagree": 0}, "on_each_pair's_order": {"agree": 3, "disagree": 0}, "mean_difference": 1.12, "mean_absolute_difference_as_percent_of_the_mean_size": 44.7, "mean_absolute_difference_in_changes_between_members_as_percent_of_their_mean_size": 9.1}, "dielectric-dependent hybrid against r²SCAN+rVV10": {"on_each_member's_sign": {"agree": 3, "disagree": 0}, "on_each_pair's_order": {"agree": 3, "disagree": 0}, "mean_difference": 1.03, "mean_absolute_difference_as_percent_of_the_mean_size": 41.0, "mean_absolute_difference_in_changes_between_members_as_percent_of_their_mean_size": 9.1}}}]}